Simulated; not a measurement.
{"formula": "BaRh2Ge4S6", "space_group": "Pbca", "property": "point defect", "of": {"defect": "P on S's site", "site": ["S", "8c", 0.1258, 0.2233, 0.8813]}, "method": {"name": "HSE06 supercell at one k-point, with the atoms held where r²SCAN left them after a search in PBEsol, and corrected for its size", "program": "VASP 6.6.1, with our DFT code for the band gap and the permittivities, and pydefect 0.10.1 for the correction"}, "notes": ["Only the nearest neighbours are listed, so longer bonds may be left out.", "The remaining notes are on the crystal's structure and ground state.", "The gap in r²SCAN is typically 20 to 30% too narrow, by our tests."], "caution": "Some of these results are doubtful; see the notes after them.", "values": {"host_band_gap_eV": 2.06}, "structure": {"cell": {"a": 5.93, "b": 29.333, "c": 5.989}, "sites": [["Ba", "4a", 0, 0, 0], ["Rh", "8c", 0.0126, 0.2005, 0.4953], ["Ge", "8c", 0.0815, 0.6234, 0.9187], ["Ge", "8c", 0.1101, 0.6841, 0.3799], ["S", "8c", 0.0041, 0.5516, 0.0044], ["S", "8c", 0.0119, 0.1135, 0.9625], ["S", "8c", 0.1258, 0.2233, 0.8813]], "relaxed_in": "r²SCAN", "starting_structure": "a measured one from the Crystallography Open Database"}, "ground_state": {"method": "r²SCAN", "program": "our DFT code", "energy_above_hull_meV_per_atom": 13, "magnetic_order": "none"}, "notes_on_the_results": {"notes": ["Charges from +1 to −1 were calculated, in a supercell of 104 atoms whose images lie 8.4 Å apart. There, at one mean-value k-point, away from Γ, VASP relaxed ten defect structures with PBEsol, and then, with r²SCAN, the best at each charge that the defect held. A relaxation stops, often at its first step in the second functional, once it is predicted to gain under 4 meV more in the first or 8 meV in the second, and that gain is counted. One that runs out of steps may have up to 50 meV left. The size correction (after Kumagai and Oba) uses a static permittivity of 16.2 to 18.6 by axis. Of three sites it is on the one that is lowest at a charge of −1, by 0.39 and 1.52 eV in PBEsol. Its other charges were started only there, and on another site its levels may differ.", "VASP then ran HSE06 on two of the defect's structures and on the perfect cell, with the atoms held. Those are the states that were stable in r²SCAN or might become so, and the hybrid hasn't tested any other charge. The valence-band top is the perfect cell's highest level, moved by r²SCAN's step from its k-point to the true top, and the gap of 2.1 eV is HSE06's by our DFT code.", "As the Fermi level rises through the gap, the defect's charge seems to go from +1 to −1. (+1/−1) isn't settled: at a charge of 0, the search for a trapped hole found only one that is spread over many atoms, whose depth this method can't give. Whatever that state's energy, the charges +1 and −1 cross 0.43 eV above the valence-band top and 1.63 eV below the conduction-band bottom, so the acceptor level is at least that deep. The charge of +1 may not be stable at all, since the state at a charge of 0 may lie lower.", "Counting from the valence-band top, the study from r²SCAN's energies, in the same gap, has (+1/−1) unsettled at 0.45 eV. Not all of that study's levels are settled.", "At a charge of −1, it has 1 Ge at 2.31 Å and 3 Rh at 2.43 to 2.47 Å, where S had 1 Ge at 2.31 Å and 3 Rh at 2.43 to 2.50 Å. At a charge of +1, it has 3 Rh at 2.35 to 2.51 Å and 1 Ge at 2.36 Å, where S had 1 Ge at 2.31 Å and 3 Rh at 2.43 to 2.50 Å."], "on_the_method": {"known_error": "Only two deep acceptors' levels were checked, which were 0.06 and 0.13 eV deeper than measured."}}, "run_times": {"this_property": ["Our DFT code, r²SCAN single point (52 atoms, 18 k-points): 15 s on 16 vCPUs (AMD EPYC).", "Our DFT code, HSE06 single point with band energies (52 atoms, 9 k-points, bands at 2 k-points): 5.7 min on 32 vCPUs (AMD EPYC).", "Our DFT code, r²SCAN single point with band energies (52 atoms, 25 k-points, bands at 4 k-points): 20 s on 16 vCPUs (AMD EPYC).", "Our DFT code, r²SCAN DFPT Γ-point phonons, permittivity and Born charges with their ground state (52 atoms, 25 k-points, further k-points of its own for the field's response): 12 min on 16 vCPUs (AMD EPYC).", "pydefect, finite-size charge corrections, 13 runs: 2 to 5 s each on 4 vCPUs, summing to 45 s.", "Its runs, timed or not, include those on the perfect crystal, and the semilocal search for the defect's structures."]}}